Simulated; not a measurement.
{"formula": "SrNi2As2", "space_group": "P4/nmm", "property": "orbital make-up of the electronic states", "method": {"name": "r²SCAN, with Löwdin's projections of the states", "program": "our DFT code", "known_error": "In our tests on 61 crystals, our DFT code and VASP agreed within 0.05 eV on a centre and 1 point on a share nine times in ten, but another choice of orbitals often changes a share by 10 to 60% of itself, and typically moves a centre by 0.1 eV, or by 0.3 for an early metal's d and 0.7 for a metal's p."}, "notes": ["Our DFT code projects the states on free atoms' orbitals, made orthogonal by Löwdin's method, and our own script averages over energy, so counts and shares are approximate.", "A shell's centre is the mean energy of the middle 80% of its filled states, over all its element's atoms, and its marks are the means around their 10% and 90% points. Its count includes its share of the bonds, so a formally empty shell has one too.", "Energies are from the Fermi level, and states are counted down to −12 eV, or −17 for As 4s and As 4p. A shell may have gaps between its marks, so its centre is a mean and needn't be a level. Weight in a distant band can pull a mark far out, and the centre too.", "Densities of states are of both spins, and are converged to about 5%, except beside narrow peaks and in dips. Those at the Fermi level are averaged over about 0.1 eV, so beside a steep edge they take in its tail.", "The rest of the states lies in shells that aren't named, such as most elements' outer s, or in no orbital, as between the atoms. Most metals' empty p shells aren't projected on, so their neighbours' counts and shares take in part of that weight.", "The empty d shell of Sr is projected on for the shares, and not for the counts.", "The d shell of Sr is wide enough to take in part of the neighbours' states, so its weight at the Fermi level can be too high."], "caution": "The crystal's structure or ground state is in some doubt; see the notes after the results.", "values": {"filled_shells": {"Ni 3d": {"electrons_per_atom": 8.9, "centre_eV": -1.89, "lower_mark_eV": -3.7, "upper_mark_eV": -0.7}, "As 4s": {"electrons_per_atom": 1.7, "centre_eV": -11.5, "lower_mark_eV": -12.8, "upper_mark_eV": -6.8}, "As 4p": {"electrons_per_atom": 4.0, "centre_eV": -3.8, "lower_mark_eV": -5.8, "upper_mark_eV": -0.9}}, "states_at_the_fermi_level_per_eV_per_atom": 0.65, "mean_states_per_eV_per_atom_in_ranges_from_the_fermi_level": {"−1.5 to 0 eV": 0.99, "−0.3 to 0 eV": 0.69, "0 to 0.3 eV": 0.51, "0 to 1.5 eV": 0.36}, "shares_at_the_fermi_level_percent": {"Ni 3d": 53, "As 4p": 28, "Sr 4d": 11, "As 4s": 3, "the rest": 5}, "states_at_the_fermi_level_per_eV_per_atom_of_its_element": {"Sr 4d": 0.35, "Ni 3d": 0.85, "As 4s": 0.055, "As 4p": 0.45}}, "structure": {"origin_choice": 2, "cell": {"a": 4.228, "c": 9.621}, "sites": [["Sr", "2c", 0.25, 0.25, 0.2489], ["Ni", "2a", 0.75, 0.25, 0], ["Ni", "2c", 0.25, 0.25, 0.6167], ["As", "2b", 0.75, 0.25, 0.5], ["As", "2c", 0.25, 0.25, 0.8735]], "relaxed_in": "r²SCAN", "starting_structure": "a calculated one from the Alexandria database"}, "ground_state": {"method": "r²SCAN", "program": "our DFT code", "energy_above_hull_meV_per_atom": 27, "magnetic_order": "none"}, "notes_on_the_results": {"notes": ["Within 1.5 eV of the Fermi level the density of states, per eV and atom and averaged over about 0.1 eV, is highest (2.10) at the lower end of that range. Within 1.5 eV of the Fermi level it is lowest (0.17) at the upper end of that range.", "The remaining notes are on the crystal's structure and ground state.", "The crystal lies 27 meV per atom above another structure of this formula, one from the Materials Project in space group I4/mmm."]}, "run_times": {"this_property": ["Our DFT code, r²SCAN single point with density of states, 2 runs (10 atoms, 324 k-points, 1,792-point k-mesh for the density of states): 21 to 32 s each on 16 vCPUs (Intel Xeon).", "Of these, the runs added for the analysis of the shells (methods run: r²SCAN) used 8.5 vCPU-minutes.", "Of these, the runs added for the analysis of the Fermi level (methods run: r²SCAN) used 5.6 vCPU-minutes.", "A calculation may also rest on runs that weren't added for it."]}}